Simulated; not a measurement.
{"formula": "C8H10O3", "space_group": "P-1", "property": "orbital make-up of the electronic states", "method": {"name": "r²SCAN+rVV10, with Löwdin's projections of the states", "program": "our DFT code", "known_error": "In our tests on 61 crystals, our DFT code and VASP agreed within 0.05 eV on a centre and 1 point on a share nine times in ten, but another choice of orbitals often changes a share by 10 to 60% of itself, and typically moves a centre by 0.1 eV, or by 0.3 for an early metal's d and 0.7 for a metal's p."}, "notes": ["Our DFT code projects the states on free atoms' orbitals, made orthogonal by Löwdin's method, and our own script averages over energy, so counts and shares are approximate.", "A shell's centre is the mean energy of the middle 80% of its filled states, over all its element's atoms, and its marks are the means around their 10% and 90% points. Its count includes its share of the bonds, so a formally empty shell has one too.", "Energies are from the valence-band top, and states are counted down to −12 eV. A shell may have gaps between its marks, so its centre is a mean and needn't be a level. Weight in a distant band can pull a mark far out, and the centre too.", "The shares of the highest filled and the lowest empty state are means over any states that are degenerate with them. Those within 0.3 eV can differ, since a flatter band nearby can outweigh that state.", "The rest of the states lies in shells that aren't named, such as most elements' outer s, or in no orbital, as between the atoms.", "The remaining notes are on the crystal's structure and ground state.", "In a crystal of molecules, the gap in r²SCAN+rVV10 was typically 35 to 45% narrower than by G₀W₀ in our tests."], "caution": "Some of these results are doubtful; see the notes after them.", "values": {"filled_shells": {"C 2p": {"electrons_per_atom": 2.7, "centre_eV": -5.41, "lower_mark_eV": -9.2, "upper_mark_eV": -1.5}, "H 1s": {"electrons_per_atom": 0.7, "centre_eV": -6.03, "lower_mark_eV": -10.4, "upper_mark_eV": -3.7}, "O 2p": {"electrons_per_atom": 4.5, "centre_eV": -5.39, "lower_mark_eV": -9.8, "upper_mark_eV": -2.4}}, "shares_within_0.3_eV_of_the_valence_band_top_percent": {"C 2p": 90, "H 1s": 8, "O 2p": 1, "the rest": 1}, "shares_within_0.3_eV_of_the_conduction_band_bottom_percent": {"C 2p": 55, "O 2p": 28, "H 1s": 11, "the rest": 6}, "shares_of_the_highest_filled_state_percent": {"C 2p": 92, "H 1s": 8}, "shares_of_the_lowest_empty_state_percent": {"C 2p": 55, "O 2p": 27, "H 1s": 11, "the rest": 6}}, "structure": {"cell": {"a": 4.962, "b": 8.335, "c": 9.622, "alpha": 104.96, "beta": 101.41, "gamma": 101.69}, "sites": [["C", "2i", 0.0148, 0.2355, 0.3942], ["C", "2i", 0.1143, 0.133, 0.2687], ["C", "2i", 0.202, 0.8725, 0.5566], ["C", "2i", 0.2605, 0.7412, 0.0416], ["C", "2i", 0.3224, 0.2502, 0.2236], ["C", "2i", 0.391, 0.538, 0.8242], ["C", "2i", 0.3935, 0.6916, 0.9182], ["C", "2i", 0.425, 0.4246, 0.2671], ["H", "2i", 0.0702, 0.9402, 0.8266], ["H", "2i", 0.0806, 0.6681, 0.6395], ["H", "2i", 0.167, 0.6265, 0.0681], ["H", "2i", 0.1925, 0.3086, 0.4925], ["H", "2i", 0.2071, 0.0363, 0.303], ["H", "2i", 0.0932, 0.804, 0.0138], ["H", "2i", 0.2742, 0.4126, 0.8217], ["H", "2i", 0.3692, 0.5156, 0.3511], ["H", "2i", 0.4204, 0.8304, 0.1411], ["H", "2i", 0.4449, 0.8612, 0.424], ["O", "2i", 0.2859, 0.7837, 0.4471], ["O", "2i", 0.2962, 0.0299, 0.6138], ["O", "2i", 0.4321, 0.1771, 0.1106]], "relaxed_in": "r²SCAN+rVV10", "starting_structure": "a measured one from the Crystallography Open Database"}, "ground_state": {"method": "r²SCAN+rVV10", "program": "our DFT code", "energy_above_hull_meV_per_atom": 168, "magnetic_order": "none"}, "notes_on_the_results": {"notes": ["What a shell has below the lowest energy that is counted, as in the 2s bands of N, O and F, is left out, so its count can be short. That limit may run through a band here, so the marks and centres of H 1s may depend on it.", "The remaining notes are on the crystal's structure and ground state.", "Its volume ends 10% smaller than in the measured structure from which it began. The calculation leaves out thermal and zero-point expansion."]}, "run_times": {"this_property": ["Our DFT code, r²SCAN+rVV10 single point with density of states (42 atoms, 72 k-points, 588-point k-mesh for the density of states): 69 s on 16 vCPUs (AMD EPYC)."]}}